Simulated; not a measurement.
{"formula": "GeO2", "space_group": "P3_121", "property": "a calculation that gave no result", "of": {"calculation": "a search for hops in a learned potential", "settings": {"ion": "O", "by": "interstitial"}}, "method": {"name": "a search for hops in a learned potential, for the crystal as relaxed in r²SCAN", "program": "UPET 0.3.1, and the DFT code"}, "notes": ["The remaining notes are on the crystal's structure and ground state.", "A real form can lie above another if it is made at high pressure or temperature. DFT can also misrank two forms, as r²SCAN puts rutile above anatase, and hcp Co above bcc.", "The gap in r²SCAN is typically 20 to 30% too narrow, by our tests."], "caution": "Some of these results are doubtful; see the notes after them.", "structure": {"cell": {"a": 4.988, "c": 5.675}, "sites": [["Ge", "3a", 0.451, 0, "1/3"], ["O", "6c", 0.093, 0.6968, 0.4232]], "relaxed_in": "r²SCAN", "starting_structure": "a measured one from the Crystallography Open Database"}, "ground_state": {"method": "r²SCAN", "program": "dft", "energy_above_hull_meV_per_atom": 58, "magnetic_order": "none"}, "notes_on_the_results": {"notes": ["No barrier is given for interstitial O, since the search in the learned potential failed to reach the saddle of a hop that may decide the barrier, and a second search, in PET-OMat, gave no sound path either. So DFT had no sound path to calculate. The search ran in the learned potential PET-MAD, in a supercell of 54 atoms that repeats every 8.6 Å, with the crystal's lattice held. The interstitial and its saddles were then relaxed again in a cell of 324 atoms (15.0 Å), whose energies are given. The potential has no notion of charge. The interstitial can rest in several forms. Form A is at (0.26, 0.26, 0.11), with 1 Ge at 1.77 Å and 1 O at 1.47 Å. Form B, which is 0.12 eV higher, is a pair of O atoms 1.47 Å apart that share one O site. Energies are counted from the interstitial's lowest form. The interstitial's lowest hops are one from form A to form B, in which 2 atoms move together, by 1.00 and 0.77 Å, with its saddle at 0.59 eV in the smaller cell; one from form B to form B, in which 3 atoms move together, by 2.62, 0.77 and 0.77 Å, at 0.97 eV; one from form A to form A, in which 2 atoms move together, by 3.24 and 0.94 Å, at 0.99 eV; one from form A to form B, in which 3 atoms move together, by 3.02, 0.94 and 0.76 Å, at 1.00 eV; one from form A to form B, in which 3 atoms move together, by 2.91, 0.94 and 0.77 Å, at 1.13 eV in the smaller cell. A saddle that is given only for the smaller cell couldn't be followed into the larger. Of 37 candidate hops, 18 were followed to a saddle. As the potential relaxes them, without DFT, the hops that it followed to a saddle cross the crystal along c at 0.97 eV, which is at best an upper limit. That figure doesn't count as a value. Halfway along, and roughly relaxed by the potential in the smaller cell, one hop whose saddle wasn't reached lies at 0.14 eV. The search broke down there, so that is no result. Every barrier, place, length and energy here, but the perfect crystal's, comes from structures that the learned potential relaxed and DFT didn't. Fixed settings of the search for hops, unless a run says otherwise: BFGS relaxes the defect's forms to 0.015 eV/Å or for 150 steps, whichever comes first. A band starts with 5 to 9 images between its ends, and has springs of 1 eV/Å² and the improved tangent. FIRE moves it to 0.3 eV/Å or for 25 steps, and then, with its top image climbing and looser limits for the others, to 0.04 eV/Å or for 80 steps. A band that passes a resting place is split there. A top image that hasn't settled is then moved on its own, by BFGS. A hop is given up if its ends relax to other places, if over 0.12 eV/Å is left on its top image, or if an atom jumps over 2.2 Å between images. In a larger cell BFGS relaxes each form and saddle to 0.01 eV/Å or for 110 steps, with a saddle kept from moving along its band. Any band still running 120 minutes into the search is stopped, and so is any relaxation at 180 minutes. Within one search, any second potential only recalculates the energies, with no atom moved, and its figures aren't given here.", "In hindsight, the atoms don't move in step in the hop whose moves are 3.02, 0.94 and 0.76 Å, though they're said to move together. At the top of its path, at least one of them has under a third of the fastest one's pace, for the length of its move.", "The remaining notes are on the crystal's structure and ground state.", "The crystal lies 58 meV per atom above another structure of this formula, one from the Materials Project in space group P4_2/mnm."]}, "run_times": {"this_calculation": ["The learned potential PET-MAD, relaxations and nudged elastic bands for an interstitial's hops (55 atoms, at least 18 paths, minima and saddles relaxed again with 325 atoms): 57 min on 16 vCPUs (Intel Xeon).", "The learned potential PET-OMat, relaxations and nudged elastic bands for an interstitial's hops (55 atoms, at least 13 paths, minima and saddles relaxed again with 325 atoms): 89 min on 16 vCPUs (AMD EPYC).", "Together these used 39 vCPU-hours."]}}